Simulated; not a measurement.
{"series": "A radical breaks one of a surface atom's bonds (the surface: Si(100)-(2×1), with one F on each dimer atom; the site: 1; the bond: to *Si (a back bond); the atom's end groups: F; the atom's bonds to the solid: 3; the atom that the radical attacks: the reacting one)", "what_changes": "the etchant", "about": "These values are gathered from the members' own records, and the series may have further members that aren't given here. A pair of members is compared in the methods that have both. The methods disagree on it if two put it in opposite orders, each by more than any stated margin, and it's otherwise too close to tell if one is within that margin. Signs are counted likewise. A percentage is null where the mean size is within the margin. Agreement between methods doesn't show that they're right.", "quantities": [{"quantity": "the largest rise on the whole way from the reactants to the products, any desorption included, in eV", "methods_and_checks": ["Plane-wave PAW DFT on slabs in the DFT code, with no zero-point terms. A learned potential proposed the structures, r²SCAN+rVV10 converged them, and any other method is a single point on those. For five abstractions of H from silanes and germane by H or Br atoms in the gas, whose measured activation energies are 0.03 to 0.22 eV, r²SCAN+rVV10 and HSE06-D3(BJ) gave no barrier, and CCSD(T) on r²SCAN+rVV10's paths was 67% too low, so all missed our mark. The highest step of one atom's removal didn't predict the measured activation energies of eight whole etches of Si and SiO₂, and missed our mark. Three of those, all by halogens or their atoms, had a stage for which no path to a stable product was found, and the other five were off by 0.8 eV on average (about 80%). RPBE has no dispersion term, so can put a state that dispersion binds, as it does a large adsorbed molecule, far too high. The methods' agreement is therefore also counted without it. A value “on a cluster” is a hybrid's on the slab, corrected to the named method on a cluster that is cut from it, and so isn't independent of that hybrid's."], "members": [{"member": "F", "note": "No saddle was found. Its own record lists a doubt. A search for the etchant's first reaction there has a record of its own. Its path was found by leading the etchant in along one line, and a free one may react elsewhere first.", "r²SCAN+rVV10": 0.0}, {"member": "H", "note": "No saddle was found. Its own record lists a doubt. A search for the etchant's first reaction there has a record of its own. Its path was found by leading the etchant in along one line, and a free one may react elsewhere first.", "r²SCAN+rVV10": 0.0}]}, {"quantity": "the reaction energy, in eV", "methods_and_checks": ["Plane-wave PAW DFT on slabs in the DFT code, with no zero-point terms. A learned potential proposed the structures, r²SCAN+rVV10 converged them, and any other method is a single point on those. For five abstractions of H from silanes and germane by H or Br atoms in the gas, whose measured activation energies are 0.03 to 0.22 eV, r²SCAN+rVV10 and HSE06-D3(BJ) gave no barrier, and CCSD(T) on r²SCAN+rVV10's paths was 67% too low, so all missed our mark. The highest step of one atom's removal didn't predict the measured activation energies of eight whole etches of Si and SiO₂, and missed our mark. Three of those, all by halogens or their atoms, had a stage for which no path to a stable product was found, and the other five were off by 0.8 eV on average (about 80%). RPBE has no dispersion term, so can put a state that dispersion binds, as it does a large adsorbed molecule, far too high. The methods' agreement is therefore also counted without it. A value “on a cluster” is a hybrid's on the slab, corrected to the named method on a cluster that is cut from it, and so isn't independent of that hybrid's."], "members": [{"member": "F", "note": "Its own record lists a doubt. A search for the etchant's first reaction there has a record of its own.", "r²SCAN+rVV10": -3.74, "CCSD(T) on a cluster": -3.53, "HSE06-D3(BJ)": -3.48, "rev-vdW-DF2": -3.83, "RPBE": -3.32, "ωB97M-V on a cluster": -3.59}, {"member": "H", "note": "Its own record lists a doubt. A search for the etchant's first reaction there has a record of its own.", "r²SCAN+rVV10": -1.15, "CCSD(T) on a cluster": -1.02, "HSE06-D3(BJ)": -1.03, "rev-vdW-DF2": -1.23, "RPBE": -0.95, "ωB97M-V on a cluster": -1.08}], "agreement": {"margin": 0.03, "all methods but CCSD(T) on a cluster and RPBE and ωB97M-V on a cluster": {"on_each_member's_sign": {"agree": 2, "disagree": 0}, "on_each_pair's_order": {"agree": 1, "disagree": 0}}, "all methods": {"on_each_member's_sign": {"agree": 2, "disagree": 0}, "on_each_pair's_order": {"agree": 1, "disagree": 0}}, "HSE06-D3(BJ) against r²SCAN+rVV10": {"on_each_member's_sign": {"agree": 2, "disagree": 0}, "on_each_pair's_order": {"agree": 1, "disagree": 0}, "mean_difference": 0.19, "mean_absolute_difference_as_percent_of_the_mean_size": 7.8, "mean_absolute_difference_in_changes_between_members_as_percent_of_their_mean_size": 5.4}, "rev-vdW-DF2 against r²SCAN+rVV10": {"on_each_member's_sign": {"agree": 2, "disagree": 0}, "on_each_pair's_order": {"agree": 1, "disagree": 0}, "mean_difference": -0.085, "mean_absolute_difference_as_percent_of_the_mean_size": 3.5, "mean_absolute_difference_in_changes_between_members_as_percent_of_their_mean_size": 0.4}, "CCSD(T) on a cluster against r²SCAN+rVV10": {"on_each_member's_sign": {"agree": 2, "disagree": 0}, "on_each_pair's_order": {"agree": 1, "disagree": 0}, "mean_difference": 0.17, "mean_absolute_difference_as_percent_of_the_mean_size": 7.0, "mean_absolute_difference_in_changes_between_members_as_percent_of_their_mean_size": 3.1}, "RPBE against r²SCAN+rVV10": {"on_each_member's_sign": {"agree": 2, "disagree": 0}, "on_each_pair's_order": {"agree": 1, "disagree": 0}, "mean_difference": 0.31, "mean_absolute_difference_as_percent_of_the_mean_size": 12.7, "mean_absolute_difference_in_changes_between_members_as_percent_of_their_mean_size": 8.5}, "ωB97M-V on a cluster against r²SCAN+rVV10": {"on_each_member's_sign": {"agree": 2, "disagree": 0}, "on_each_pair's_order": {"agree": 1, "disagree": 0}, "mean_difference": 0.11, "mean_absolute_difference_as_percent_of_the_mean_size": 4.5, "mean_absolute_difference_in_changes_between_members_as_percent_of_their_mean_size": 3.1}}}]}